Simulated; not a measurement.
{"formula": "Li5Cr2V3O10", "space_group": "P-1", "property": "altermagnetism and spin splitting", "method": {"name": "r²SCAN+U (U = 1 eV on Cr and 1 eV on V)", "program": "dft", "known_error": "Its classing of a given order agreed with a second analysis for all 137 antiferromagnets in our tests, so it is as sure as the calculated order and structure."}, "notes": ["These values belong to the calculated collinear order, which may well not be the real one, and another order would have others.", "The remaining notes are on the crystal's structure and ground state.", "In our tests on oxides, the gap in r²SCAN with a U missed measured ones by 0.5 eV on average, and was about as often too wide as too narrow.", "r²SCAN+U can choose the wrong magnetic order, or give one to a crystal that really has none."], "values": {"is_altermagnet": false, "largest_spin_moment_within_a_sphere_μB": 2.34}, "structure": {"cell": {"a": 5.064, "b": 5.053, "c": 7.731, "alpha": 71.2, "beta": 71.16, "gamma": 80.18}, "sites": [["Li", "1a", 0, 0, 0], ["Li", "2i", 0.4847, 0.8804, 0.7293], ["Li", "2i", 0.4997, 0.2848, 0.9178], ["Cr", "2i", 0.0059, 0.4029, 0.19], ["V", "1h", 0.5, 0.5, 0.5], ["V", "2i", 0.0038, 0.8107, 0.39], ["O", "2i", 0.2314, 0.0507, 0.1635], ["O", "2i", 0.2307, 0.636, 0.9537], ["O", "2i", 0.2383, 0.8287, 0.556], ["O", "2i", 0.2359, 0.4442, 0.357], ["O", "2i", 0.2477, 0.2639, 0.7337]], "relaxed_in": "r²SCAN+U (U = 1 eV on Cr and 1 eV on V)", "starting_structure": "a calculated one from the Materials Project"}, "ground_state": {"method": "r²SCAN+U", "program": "dft", "energy_above_hull_meV_per_atom": 33, "magnetic_order": "antiferromagnetic"}, "notes_on_the_results": {"notes": ["In the calculated order, spins are opposed in all of the Cr–Cr pairs at 2.80 Å and in all of the Cr–V2 pairs at 2.89 Å. An element's sites are numbered as they come in the structure. The real crystal's pattern can be another.", "It isn't an altermagnet, since a translation takes one spin's atoms to the other's, which makes the two spins' bands the same at every k-point. None of the orders that were searched is one."]}}